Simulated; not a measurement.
{"formula": "Ag2GaSbS4", "space_group": "Pmn2_1", "property": "Bader charges", "method": {"name": "r²SCAN, with Bader's analysis of the density", "program": "our DFT code", "known_error": "In our tests on over 100 crystals, our DFT code's and VASP's mean charges of an element differed by 0.01 e in the median, and by about 0.3 e at most, in perchlorates, where our DFT code's match a calculation with all the electrons."}, "notes": ["A Bader charge is not an oxidation state: in a salt it's usually smaller, and in an alloy it also counts how the atoms share the space.", "Our own script averages the atoms' charges, and gives any maximum of the density on a bond between two like atoms of a non-metal or metalloid to those atoms.", "The values leave out spin–orbit coupling.", "The remaining notes are on the crystal's structure and ground state.", "r²SCAN puts Cu's and Ag's filled d levels too high, so such a compound's gap is typically 0.6 to 1.1 eV too narrow, and can close."], "structure": {"cell": {"a": 9.024, "b": 6.586, "c": 6.236}, "sites": [["Ag", "4b", 0.2443, 0.1884, 0], ["Ga", "2a", 0, 0.3508, 0.4972], ["Sb", "2a", 0, 0.7246, 0.9722], ["S", "2a", 0, 0.3596, 0.8721], ["S", "2a", 0, 0.6798, 0.3718], ["S", "4b", 0.2118, 0.1937, 0.4049]], "relaxed_in": "r²SCAN", "starting_structure": "a calculated one from the Alexandria database"}, "values": {"mean_charges_e": {"Ag": 0.45, "Ga": 1.3, "Sb": 1.27, "S": -0.87}, "mean_basin_volumes_Å3": {"Ag": 21.7, "Ga": 12.6, "Sb": 24.1, "S": 26.3}}, "ground_state": {"method": "r²SCAN", "program": "our DFT code", "energy_above_hull_meV_per_atom": 62, "magnetic_order": "none"}, "run_times": {"this_property": ["Our DFT code, r²SCAN single point with Bader charges (16 atoms, 96 k-points): 44 s on 4 vCPUs (AMD EPYC)."]}}